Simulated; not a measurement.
{"step": "CH3C(CH2)N* → CH2C(CH2)N* + H*", "face": "θ-CuAl₂(001)", "about": "Part of a network of reactions for the thermal atomic layer deposition of CuAl2 on itself. The slab was cut from the crystal at rev-vdW-DF2's lattice (a = 6.044, c = 4.870 Å), and is 7.1 Å thick, with its lowest 55% of atoms held and Al outermost. In rev-vdW-DF2 it had the lowest surface energy of 29 endings of 9 low-index faces that aren't polar, each in its smallest cell, at chemical potentials midway between those of the film's equilibria with its two neighbouring solids. In rev-vdW-DF2's tests of this slab with Cl, CO and an adatom, a finer k-mesh than the energies' moved an energy of adsorption by up to 0.07 eV (5.8%), a wider cell (where the site was the same) by 0.02 eV (1.8%), and more held layers by 0.10 eV (8.0%), where the percentages are of those energies' mean size. The film is taken to be this form of the crystal, though it may grow in another, or be amorphous.", "method": "Plane-wave PAW DFT in our DFT code. rev-vdW-DF2 made the structures and vibrations, from starts that learned potentials proposed, and r²SCAN+rVV10, optB88-vdW and RPBE are single points on those structures. optB88-vdW is close kin to rev-vdW-DF2, so their agreement shows little, and RPBE has no dispersion, so it binds large fragments too weakly. A star marks what is adsorbed. Each fragment is alone in its cell on a clean face, where a film that grows is crowded and rough. Energies are electronic, with no zero-point energy unless they say so. The slab is Al64Cu24, with its lowest 48 atoms held, in a cell of 1.46 nm² by 25 Å, with a dipole correction. Its k-mesh is 3×3 for structures and 3×3 for energies, which are extrapolated from a Gaussian smearing of 0.2 eV. Each energy had a search for lower electronic states. rev-vdW-DF2's also tested for a magnet, and the other methods have spin only where it found one. Wavenumbers are with the slab held still, so by the reduced mass the stretch of a bond to one of its atoms is too low, by up to about half where that atom is much the lighter. Reactants and products are each at their lowest found, and apart, from runs that aren't among those timed here. Atoms count as bonded within 1.22 times the sum of their covalent radii plus 0.1 Å, and hollows of different stacking aren't told apart.", "search": "The learned potential PET-MAD began 18 scans and 40 guesses with the bonds half made, and refined the lowest, which it also tried at 24 other places. Another learned potential climbed from 32 copies of the lowest tops. DFT tried 3 of the lowest paths, and a lower one may exist. Moves between sites and conformers are taken to be faster than the step. One calculator jumped between all these structures, which is the likely cause of any warning on its trajectory's energy.", "known_errors": ["Against 15 barriers of small molecules on Ru, Rh, Ir and NiAl, derived from measurements (three are those of functionals that match molecular beams, one of them RPBE), the mean absolute error was 0.41 eV (46% of the mean size) in rev-vdW-DF2, 0.50 (55%) in r²SCAN+rVV10, 0.35 (39%) in optB88-vdW and 0.16 (18%) in RPBE. On average rev-vdW-DF2 put the 7 from the gas 0.56 eV (77%) too low, the 5 splittings on the surface 0.29 eV (31%) too low and the 3 recombinations 0.28 eV (22%) too high. In rev-vdW-DF2, 29 differences between them of over 0.2 eV (0.87 on average) were 58% off, and 86% had the right sign. So rev-vdW-DF2 missed our pass mark (0.2 eV and 25%, with differences under 50% off and 85% right in sign). RPBE met it. Trends between faces are barely tested. No measured case had a halogen, a precursor or a large ligand, or was on Mo or a silicide.", "A random 162 steps were searched again on PET-MAD alone, about three times as hard and from another seed. In rev-vdW-DF2 its top was over 0.1 eV lower (about 14% of a typical barrier) in 24, and that much higher in 11. Only 10 of the lower ones were converged saddles that lead to the products, and those were at most 0.5 eV lower.", "As a test of the program alone, VASP made r²SCAN+rVV10 single points on the same structures for 1099 steps of smaller fragments without spin. Its barriers differed from our DFT code's by a mean 0.004 eV (0.6% of their mean size), and by at most 0.03."], "outcome": "The top is a saddle that was converged on DFT's forces, with a negative curvature along its mode. DFT relaxations from its two sides gave the structures before and after it. Those could stop at 0.05 eV/Å, so either may be a shelf and no true minimum.", "top_above_the_reactants_eV": {"rev-vdW-DF2": 1.12, "r²SCAN+rVV10": 1.37, "optB88-vdW": 1.01, "RPBE": 1.13, "range": "0.36 eV, 31% of their mean size (0.36 eV without RPBE)"}, "reaction_energy_eV": {"rev-vdW-DF2": -0.14, "r²SCAN+rVV10": -0.02, "optB88-vdW": -0.3, "RPBE": -0.09, "range": "0.28 eV, 204% of their mean size (0.28 eV without RPBE)", "signs": "too near zero to tell"}, "rates": {"about": "By transition-state theory, at kT/h over the highest in free energy of the top and the two sides, with no tunnelling, diffusion or count of equivalent paths. Where two fragments meet, a constant is per site, and is to be multiplied by both coverages. The adsorbate's atoms vibrate harmonically on a rigid slab, with imaginary modes and those under 50 cm⁻¹ raised to that, which understates the entropy of what is loosely bound.", "°C": [200, 300, 400], "forward": {"rev-vdW-DF2_zero_point_change_to_the_top_eV": -0.18, "rev-vdW-DF2_prefactor_over_the_top_at_300_°C_per_s": "1.7e+12", "log10_rate_constant_per_s": {"rev-vdW-DF2": [2.2, 4.0, 5.3], "r²SCAN+rVV10": [-0.4, 1.8, 3.4], "optB88-vdW": [3.4, 4.9, 6.1], "RPBE": [2.1, 3.9, 5.2], "range": [3.8, 3.1, 2.7], "range_without_RPBE": [3.8, 3.1, 2.7]}}, "backward": {"rev-vdW-DF2_zero_point_change_to_the_top_eV": -0.06, "rev-vdW-DF2_prefactor_over_the_top_at_300_°C_per_s": "1.1e+13", "log10_rate_constant_per_s": {"rev-vdW-DF2": [0.2, 2.5, 4.1], "r²SCAN+rVV10": [-1.2, 1.3, 3.1], "optB88-vdW": [-0.3, 2.0, 3.7], "RPBE": [0.6, 2.8, 4.4], "range": [1.8, 1.5, 1.3], "range_without_RPBE": [1.4, 1.2, 1.0]}}}, "in_rev-vdW-DF2": {"apart": {"CH3C(CH2)N*": "C to 1 Al; N to 2 Al", "CH2C(CH2)N*": "C to 1 Al (×2); N to 2 Al", "H*": "H to 1 Al"}, "along_the_path": {"before": {"eV_against_the_top_on_the_structures_mesh": -1.05, "parting_C5–H6_Å": 1.1, "bonded": "C to 1 Al; N to 2 Al"}, "top": {"eV_against_the_top_on_the_structures_mesh": 0.0, "parting_C5–H6_Å": 1.76, "bonded": "C to 1 Al; H to 1 Al; N to 2 Al"}, "after": {"eV_against_the_top_on_the_structures_mesh": -0.36, "parting_C5–H6_Å": 3.08, "bonded": "C to 1 Al (×2); H to 1 Al; N to 3 Al"}}, "at_the_top": {"bonds_to_the_slab_Å": {"C1–Al(s)": [2.05], "H6–Al(s)": [1.71], "N9–Al(s)": [1.87, 1.91]}, "own_bonds_Å": {"C1–H2": 1.1, "C1–H3": 1.1, "C1–C4": 1.47, "C4–C5": 1.39, "C5–H7": 1.09, "C5–H8": 1.09, "C4–N9": 1.38}, "bader_charge_e": -2.5, "bader_charges_e": {"C1": -0.58, "H2": 0.0, "H3": 0.01, "C4": 0.42, "C5": -0.07, "H6": -0.52, "H7": 0.03, "H8": 0.02, "N9": -1.82}, "work_function_eV": {"clean": 4.06, "with_it": 4.08}, "largest_move_of_a_slab_atom_Å": 0.88, "wavenumbers_cm-1": "529i 127 156 262 295 348 414 484 547 610 634 678 711 810 908 963 1003 1026 1100 1274 1364 1407 1499 2928 3026 3043 3139", "structure_Å": "C1 0.00 0.00 2.44; H2 0.95 -0.55 2.50; H3 -0.03 0.78 3.21; C4 -1.18 -0.88 2.42; C5 -2.33 -0.53 3.10; H6 -2.96 0.53 1.84; H7 -2.30 0.23 3.89; H8 -3.20 -1.19 3.08; N9 -1.22 -1.85 1.43; Al(s) 0.02 0.63 0.49; Al(s) -3.37 1.14 0.30; Al(s) -2.64 -2.14 0.26; Al(s) 0.18 -2.56 0.35"}}, "notes_on_the_results": {"doubts": ["CH2C(CH2)N* moves an atom of the slab by 1.01 Å, so it doesn't simply lie on the face as that was cut.", "The top moves an atom of the slab by 0.88 Å, so it doesn't simply lie on the face as that was cut."]}, "run_times": ["a search for a fragment's poses with the learned potential PET-MAD (97 atoms): 439 s on 16 vCPUs (AMD EPYC).", "a search for a step's saddles with the learned potential PET-MAD (97 atoms): 1,407 s on 16 vCPUs (Intel Xeon).", "rev-vdW-DF2 search for a saddle and its ends in our DFT code, with the learned potential PET-MAD choosing the steps (97 atoms): 1,449 s on 16 vCPUs (AMD EPYC).", "rev-vdW-DF2 relaxation of a slab in our DFT code (88 atoms): 45 s on 16 vCPUs (AMD EPYC).", "rev-vdW-DF2 single point on a slab in our DFT code, with a search for lower electronic states, 3 runs (88 to 97 atoms): 29 to 243 s each on 16 vCPUs (AMD EPYC).", "r²SCAN+rVV10 single point on a slab in our DFT code, with a search for lower electronic states, 2 runs (88 to 97 atoms): 112 to 158 s each on 16 vCPUs (AMD EPYC).", "optB88-vdW single point on a slab in our DFT code, with a search for lower electronic states, 2 runs (88 to 97 atoms): 32 to 124 s each on 16 vCPUs (AMD EPYC, Intel Xeon).", "RPBE single point on a slab in our DFT code, with a search for lower electronic states, 2 runs (88 to 97 atoms): 34 to 39 s each on 16 vCPUs (AMD EPYC).", "searches for saddles and their ends with a learned potential, and not DFT (97 atoms): 8 s on one shared H100.", "rev-vdW-DF2 force constants of an adsorbate by finite differences in our DFT code, 2 runs (97 atoms): 578 to 1,240 s each on 16 vCPUs (AMD EPYC, Intel Xeon)."]}